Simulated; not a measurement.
{"formula": "Na6Sn2Se7", "space_group": "C2/c", "property": "effective masses", "method": {"name": "r²SCAN+rVV10 without spin–orbit coupling or phonons, as the bare bands' conductivity masses, averaged over each edge's carriers at 300 K", "program": "The DFT code and BoltzTraP2 26.3.1", "known_error": "In our tests against HSE06 with spin–orbit coupling, r²SCAN's mean masses were 8% off for the electrons of 12 semiconductors and 13% off for the holes of nine, which were mostly too light."}, "notes": ["A carrier's mass is the harmonic mean over directions.", "The distance to the next band is the least at one k-point, among the states within 0.1 eV of the edge.", "Spin–orbit coupling on its heavy atoms can change the masses markedly.", "The remaining notes are on the crystal's structure and ground state.", "The gap in r²SCAN+rVV10 is typically 20 to 30% too narrow, by our tests."], "values": {"electron_mass_mₑ": 0.32, "electron_masses_by_direction_mₑ": {"at 3° from [101]": 0.38, "across that direction": 0.3}, "electron_density_of_states_mass_mₑ": 0.31, "effective_density_of_conduction_states_at_300_K_per_cm3": 4.3e+18, "conduction_bottom_at": "Γ", "distance_to_the_next_conduction_band_eV": 0.45, "hole_mass_mₑ": 1.6, "hole_masses_by_direction_mₑ": {"at 22° from [10−1]": 0.63, "along b": 7.0, "at 6° from [101]": 7.6}, "hole_density_of_states_mass_mₑ": 2.6, "effective_density_of_valence_states_at_300_K_per_cm3": 1e+20, "valence_top_at": "Γ", "distance_to_the_next_valence_band_eV": 0.0}, "structure": {"cell": {"a": 9.584, "b": 11.175, "c": 15.904, "beta": 105.11}, "sites": [["Na", "4a", 0, 0, 0], ["Na", "4e", 0, 0.0724, 0.25], ["Na", "8f", 0.1095, 0.356, 0.5745], ["Na", "8f", 0.2216, 0.23, 0.8611], ["Sn", "8f", 0.1594, 0.4129, 0.3656], ["Se", "4e", 0, 0.5498, 0.25], ["Se", "8f", 0.0413, 0.2257, 0.3983], ["Se", "8f", 0.1145, 0.1343, 0.6791], ["Se", "8f", 0.2009, 0.4325, 0.9853]], "relaxed_in": "r²SCAN+rVV10", "starting_structure": "a measured one from the Crystallography Open Database"}, "ground_state": {"method": "r²SCAN+rVV10", "program": "dft", "energy_above_hull_meV_per_atom": 17, "magnetic_order": "none"}, "run_times": {"this_property": ["r²SCAN+rVV10 single point with band energies, 6 runs (30 atoms, 12 k-points): from 22 s (bands at 24 k-points) to 3.8 min (bands at 258 k-points) on 16 vCPUs (AMD EPYC), summing to 14 min.", "BoltzTraP2, band interpolation and Boltzmann transport (30 atoms, 11 bands, 688 irreducible k-points): 18 s on 4 vCPUs (AMD EPYC).", "Together these used 3.9 vCPU-hours."]}}